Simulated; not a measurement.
{"formula": "Ag2HgGeTeSe3", "space_group": "Cm", "property": "Seebeck coefficient against doping and temperature", "of": {"carriers": "holes"}, "method": {"name": "Boltzmann equation at a constant relaxation time, on r²SCAN's bands with spin–orbit coupling and without rVV10", "program": "The DFT code and BoltzTraP2 26.3.1", "known_error": "In our tests on six undoped semimetals at 300 K, it had the wrong sign in four, and missed the measured coefficients by 9 to 177 μV/K. In later tests with the DFT code on ScAs and WSi₂, whose bands overlap by over 1 eV, it had the right signs, and missed their small coefficients by up to 7 μV/K. In our tests on 18 doped crystals with gaps under 1 eV in r²SCAN, it missed 76 measured coefficients by 24 μV/K in the median, and nine in ten by under 100."}, "notes": ["BoltzTraP2 interpolated the bands from 334 k-points that symmetry leaves distinct, and misses further points near the edges by about 3 meV.", "The undoped values hang on the gap, and the coefficient above all on the assumption that electrons and holes have the same relaxation time.", "Each mass is that of one parabolic band with as many holes and the same conductivity or Seebeck coefficient. Those are of the holes alone, and count the undoped crystal's own among them.", "The values without an axis are for grains of all orientations side by side. In so low a symmetry the axes are the conductivity's principal ones, which are found anew at each doping and temperature.", "While one sign of carrier conducts, the coefficient depends on how the relaxation time changes with energy, and not on its length. The second set of values has scattering in proportion to the density of states, which in doped crystals missed measurements by more, nearly always falling short, and sometimes had the wrong sign.", "Doping only moves the Fermi level in the static crystal's bands, which is crude at 10²¹ per cm³. Phonon drag and polarons are left out, and whether the crystal can be so doped or so heated isn't calculated.", "The remaining notes are on the crystal's structure and ground state.", "r²SCAN+rVV10 puts Cu's and Ag's filled d levels too high, so such a compound's gap is typically 0.6 to 1.1 eV too narrow, and can close."], "caution": "Some of these results are doubtful; see the notes after them.", "values": {"net_doping_per_cm3": [1e+18, 1e+19, 1e+20, 1e+21], "seebeck_coefficient_microvolt_per_K": {"300 K": [-4, 196, 136, 50], "600 K": [-29, 47, 206, 92], "900 K": [-48, -18, 177, 123]}, "seebeck_coefficient_with_scattering_by_density_of_states_microvolt_per_K": {"300 K": [-114, -137, -1, 25], "600 K": [-62, -84, -128, 25], "900 K": [-44, -53, -106, -25]}, "seebeck_coefficient_by_axis_microvolt_per_K": {"best conducting": {"300 K": [41, 216, 135, 51], "600 K": [29, 114, 215, 90], "900 K": [15, 54, 213, 117]}, "second": {"300 K": [-48, 192, 144, 42], "600 K": [-67, -1, 198, 84], "900 K": [-91, -67, 138, 118]}, "third": {"300 K": [-104, 24, 105, 74], "600 K": [-125, -116, 118, 152], "900 K": [-136, -133, 8, 204]}}, "conductivity_over_relaxation_time_1e18_per_ohm_m_s": {"300 K": [0.55, 0.81, 5.2, 31], "600 K": [1.8, 1.7, 4.4, 29], "900 K": [3.6, 3.4, 4.5, 27]}, "conductivity_over_relaxation_time_by_axis_1e18_per_ohm_m_s": {"best conducting": {"300 K": [0.98, 1.8, 12, 70], "600 K": [2.8, 2.9, 9.7, 66], "900 K": [5.3, 5.3, 9.3, 59]}, "second": {"300 K": [0.38, 0.49, 3.3, 19], "600 K": [1.5, 1.3, 2.8, 17], "900 K": [3.1, 2.8, 3.0, 16]}, "third": {"300 K": [0.28, 0.19, 0.62, 3.7], "600 K": [1.1, 0.84, 0.67, 4.3], "900 K": [2.3, 2.1, 1.3, 5.2]}}, "undoped_seebeck_coefficient_microvolt_per_K": {"300 K": -43, "600 K": -37, "900 K": -51}, "undoped_seebeck_coefficient_with_scattering_by_density_of_states_microvolt_per_K": {"300 K": -100, "600 K": -59, "900 K": -43}, "undoped_seebeck_coefficient_by_axis_microvolt_per_K": {"best conducting": {"300 K": -5, "600 K": 19, "900 K": 11}, "second": {"300 K": -84, "600 K": -73, "900 K": -93}, "third": {"300 K": -109, "600 K": -125, "900 K": -136}}, "undoped_conductivity_over_relaxation_time_1e18_per_ohm_m_s": {"300 K": 0.59, "600 K": 1.8, "900 K": 3.6}, "undoped_conductivity_over_relaxation_time_by_axis_1e18_per_ohm_m_s": {"best conducting": {"300 K": 1.0, "600 K": 2.9, "900 K": 5.3}, "second": {"300 K": 0.43, "600 K": 1.5, "900 K": 3.1}, "third": {"300 K": 0.33, "600 K": 1.2, "900 K": 2.4}}, "undoped_carriers_of_each_sign_per_cm3": {"300 K": 1.5e+18, "600 K": 7.1e+18, "900 K": 1.9e+19}, "fermi_level_below_the_valence_band_top_eV": {"300 K": [-0.03, 0.01, 0.09, 0.24], "600 K": [-0.1, -0.07, 0.04, 0.23], "900 K": [-0.16, -0.14, -0.03, 0.21]}, "conductivity_mass_in_electron_masses": {"300 K": [0.39, 0.42, 0.54, 0.91], "600 K": [0.62, 0.63, 0.69, 0.97], "900 K": [0.8, 0.8, 0.83, 1.1]}, "seebeck_mass_in_electron_masses": {"300 K": [0.76, 0.83, 1.2, 1.7], "600 K": [1.2, 1.3, 1.4, 1.6], "900 K": [1.4, 1.4, 1.5, 1.6]}, "highest_power_factor_over_relaxation_time_1e10_W_per_m_K2_s": {"300 K": 11, "600 K": 28, "900 K": 42}, "doping_at_that_power_factor_per_cm3": {"300 K": 3e+20, "600 K": 5e+20, "900 K": 7e+20}, "seebeck_coefficient_at_that_power_factor_microvolt_per_K": {"300 K": 93, "600 K": 133, "900 K": 144}, "with_a_coefficient_of_at_least_100_microvolt_per_K": {"highest_power_factor_over_relaxation_time_1e10_W_per_m_K2_s": {"300 K": 11}, "doping_at_that_power_factor_per_cm3": {"300 K": 2e+20}, "seebeck_coefficient_at_that_power_factor_microvolt_per_K": {"300 K": 100}}, "gap_of_these_bands_eV": 0.01}, "structure": {"cell": {"a": 8.58, "b": 8.348, "c": 7.34, "beta": 124.38}, "sites": [["Ag", "4b", 0, 0.2219, 0], ["Hg", "2a", 0.4382, 0, 0.4843], ["Ge", "2a", 0.9499, 0, 0.4815], ["Te", "2a", 0.3164, 0, 0.7618], ["Se", "2a", 0.8292, 0, 0.7017], ["Se", "4b", 0.3602, 0.2722, 0.2441]], "relaxed_in": "r²SCAN+rVV10", "starting_structure": "a calculated one from the Open Quantum Materials Database"}, "ground_state": {"method": "r²SCAN+rVV10", "program": "dft", "energy_above_hull_meV_per_atom": 30, "magnetic_order": "none"}, "notes_on_the_results": {"notes": ["The undoped crystal's own electrons and holes change the coefficient by 10 μV/K or more up to 10¹⁹ per cm³ at 300 K, up to 10²⁰ at 600 K and up to 10²⁰ at 900 K, and the second set's often at heavier doping and lower temperature too. Those values, of which some even have their sign reversed, hang on the gap, and on giving electrons and holes the same relaxation time. r²SCAN usually makes a gap too narrow. HSE06 gives these bands a gap of 0.35 eV.", "The bands have a gap of 0.01 eV, against a gap or overlap of under 0.05 eV without spin–orbit coupling. A narrow gap or an overlap can change much with the method, and these results with it.", "Within 0.3 eV of their top, the valence bands have maxima at a point near k = (0.06, 0, −0.05) (2 valleys, with one spin), at a point near k = (0.14, 0, −0.07) (2 valleys, with one spin, 0.04 eV lower) and at a point near k = (0.01, 0.01, −0.03) (2 valleys, with one spin, 0.28 eV lower). Here k is in the reciprocal axes of the conventional cell. Valleys with a barrier of under 15 meV between them count as one. Where the coupling parts the spins, a valley that is named for a point may lie beside it.", "If the real crystal has a gap, even HSE06 may leave it too narrow or closed, since the structure was relaxed without one, which can move the bonds that set it.", "The highest power factor is sought among the dopings of 10¹⁷ to 10²¹ per cm³ that give the coefficient the carriers' own sign, and leave the Fermi level within 0.5 eV of the gap. At 300 K its coefficient is under 100 μV/K in size, so the carriers' own conduction of heat would leave a poor thermoelectric.", "The remaining notes are on the crystal's structure and ground state.", "The crystal's relaxation moved far from the starting structure."]}, "run_times": {"this_property": ["r²SCAN single point (8 atoms, 45 k-points): 9 s on 4 vCPUs (AMD EPYC).", "r²SCAN single point (8 atoms, 384 k-points): 16 s on 16 vCPUs (AMD EPYC).", "r²SCAN single point with band energies (8 atoms, 200 k-points, bands at 303 k-points): 32 s on 16 vCPUs (AMD EPYC).", "r²SCAN single point with band energies, 2 runs (8 atoms, 200 k-points): 25 s (bands at 15 k-points) and 26 s (bands at 16 k-points) on 4 vCPUs (AMD EPYC).", "r²SCAN+SOC single point with band energies, 4 runs (8 atoms, 245 k-points): from 54 s (bands at 39 k-points) to 86 s (bands at 108 k-points) on 16 vCPUs (AMD EPYC), summing to 4.7 min.", "BoltzTraP2, band interpolation and Boltzmann transport (8 atoms, 10 bands, 334 irreducible k-points): 17 s on 4 vCPUs (Intel Xeon).", "BoltzTraP2, band interpolation and search for valleys (8 atoms, 10 bands, 334 irreducible k-points): 14 s on 4 vCPUs (Intel Xeon).", "Together these used 94 vCPU-minutes."]}}